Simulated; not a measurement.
{"material": "perovskite CaTiO₃ with 1 Y for Ca and 1 Al for Ti in 8 formula units, with its cations in a quasi-random order, stress-free", "wanted": "its permittivity, soft modes and gap, as a capacitor's dielectric", "series": ["perovskite ATiO₃ with 1 Y for A and 1 Al for Ti in 8 formula units, with its cations in a quasi-random order, stress-free: A changes", "perovskite CaTiO₃ with 1 M for Ca and 1 Al for Ti in 8 formula units, with its cations in a quasi-random order, stress-free: M changes", "perovskite CaTiO₃ with n times 1 Y for Ca and 1 Al for Ti, with its cations in a quasi-random order, stress-free: the share changes"], "method": "Plane-wave PAW DFT in VASP 6.6.1 (a patched build, r10), at 0 K and without spin, in a neutral periodic cell, Ca₇YTi₇AlO₂₄. It has a cutoff of 600 eV, mostly the GW potentials, a correction for Pulay stress, and 8 k-points, moved a quarter of a step off Γ. Its cations' order is the one in that cell whose pair correlations are nearest to a random alloy's. The learned potential PET-MAD searched for distortions from 34 shaken starts, and PBEsol relaxed its lowest 3 minima and went on from the lowest. Each functional relaxed the atoms and the lattice itself, and went on downhill wherever a vibration at Γ was unstable, alone or with a strain, whose stiffness was taken from the learned potential. So only distortions with this cell's period were tried. Force constants are by central differences: along all 117 directions in PBEsol, and along the soft and polar ones (19 in r²SCAN+rVV10 and 21 in the LDA) in the others, with PBEsol's between the rest. Optical permittivities and Born charges are by perturbation theory, which VASP doesn't have for meta-GGAs. So each permittivity that is labelled r²SCAN+rVV10 has that functional's structure and forces, but PBEsol's optical part and Born charges on that structure. For fields of 1 MV/cm, the atoms are relaxed at fixed strain under the field's forces on their zero-field Born charges, with the symmetry that the field leaves. Gaps are on a finer mesh through Γ. A hybrid's is for the r²SCAN+rVV10 structure, as PBEsol's gap there plus the hybrid's change from it on a coarse mesh. The dielectric-dependent hybrid is PBE0 with its share of exact exchange set to 1 over PBEsol's mean optical permittivity there.", "definitions": "Permittivities are relative and at fixed strain, for one domain with classical ions at 0 K, and have no part from moving walls, hopping defects or carriers. a, b and c are the conventional axes of the ideal perovskite structure, as this cell deforms them. Where it shears them, values along a, b and c are along the three perpendicular directions that lie nearest to them. A mean is a third of the trace. A numerical range is for every force constant being 0.1 eV/Å² stiffer or softer, and a permittivity is given as over a value where a direction that carries a dipole is too flat to resolve. The permittivity between two fields is the change in electric displacement over the change in field, each applied to the relaxed cell. An axis's soft mode is the lowest transverse vibration that gives at least a tenth of the ions' permittivity along it, or else the one that gives most. Where several give about a tenth, a slight change in the forces can change which that is. A negative frequency is an imaginary one. A polar distortion is one that allows a polarisation which the ions on their ideal sites wouldn't, and may be only a dopant's off-centring. Shifts are from the nearest ideal sites, less the anions' mean shift. Their polarisation has no part from the electrons, and includes that of the atoms that move around a dopant or vacancy, which isn't ferroelectricity. Space groups hold within 0.012 Å, and coordinations are Hoppe's effective ones. A cell's framework is the bonds of the cations on Ti's sites, up to 1.3 times each one's mean length. The cell counts as its phase while it keeps most of the ideal framework's bonds, gains few others, and keeps roughly its shape, so it may be tilted, distorted, or rebuilt around a dopant.", "known_errors": ["Against measurements, where the first method is judged by marks that were set beforehand. In these checks alone, a cell with any polar distortion counts as having a 1/ε of 0, since none of the measured crystals is ferroelectric.", "1/ε of titanates and KTaO₃ at room temperature, in r²SCAN+rVV10, PBEsol and the LDA: 5 values are off by a mean 46%, 61% and 32%, or with signs −43%, −61% and −12% (mark 20%). That misses. Scored again afterwards, with each polar cell's own permittivity: 5 values are off by a mean 36%, 42% and 32%, or with signs −33%, −41% and −12%.", "1/ε of rutile, titanates and BaZrO₃ under 50 K, in r²SCAN+rVV10, PBEsol and the LDA: 6 values are off by a mean 32%, 49% and 31%, or with signs −27%, −49% and −2.7% (mark 20%). That misses.", "1/ε between undoped oxides or their axes, in r²SCAN+rVV10, PBEsol and the LDA: 20 changes are off by 23%, 24% and 26% of their mean size (mark 50%); the sign is right in 20, 20 and 20 of 20 (mark 80%). That passes. Scored again afterwards, with each polar cell's own permittivity: 20 changes are off by 24%, 26% and 26% of their mean size; the sign is right in 20, 19 and 20 of 20.", "1/ε with doping or alloying, in rutile, perovskites and MgO, where Al in rutile has only a sign, in r²SCAN+rVV10, PBEsol and the LDA: 7 changes are off by 132%, 122% and 136% of their mean size (mark 50%); the sign is right in 8, 5 and 7 of 10 (mark 80%). That misses. Scored again afterwards, with each polar cell's own permittivity: 7 changes are off by 62%, 72% and 63% of their mean size; the sign is right in 8, 6 and 7 of 10.", "Whether a crystal, alloy or strained film is ferroelectric when cold, in r²SCAN+rVV10, PBEsol and the LDA: it's right in 17, 15 and 17 of 19 (mark 80%). That passes.", "SrTiO₃'s permittivity between ±1 MV/cm at room temperature, from a fit that is probably extrapolated, and which of two directions in rutile a field lowers more, in r²SCAN+rVV10, PBEsol and the LDA: 1 value is off by 39%, 54% and 17%, or with signs 39%, 54% and 17% (mark 30%); the sign is right in 1, 1 and 1 of 1 (mark 100%). That misses.", "Undoped oxides' soft modes at room temperature, in r²SCAN+rVV10, PBEsol and the LDA: 11 values are off by a mean 17%, 27% and 15%, or with signs −14%, −27% and −9% (mark 15%). That misses.", "Undoped oxides' lattice constants at room temperature, in r²SCAN+rVV10, PBEsol and the LDA: 12 values are off by a mean 0.2%, 0.3% and 1.2%, or with signs −0.2%, −0.3% and −1.2% (mark 0.5%). That passes.", "Undoped oxides' optical permittivity, which for the first method is PBEsol's on its structure, in r²SCAN+rVV10, PBEsol and the LDA: 7 values are off by a mean 15%, 16% and 15%, or with signs 15%, 16% and 15% (mark 10%). That misses.", "Undoped oxides' gaps, mostly optical ones, in HSE06, the dielectric-dependent hybrid, r²SCAN+rVV10, PBEsol and the LDA: 18 values are off by a mean 8%, 6%, 29%, 42% and 40%, or with signs −2.6%, 3.0%, −29%, −42% and −40% (mark 10%); 11 changes are off by 38%, 20%, 38%, 48% and 43% of their mean size (mark 50%); the sign is right in 10, 11, 10, 9 and 10 of 11 (mark 80%). That passes.", "Undoped CaTiO₃'s permittivity in r²SCAN+rVV10 is about 290 to 590 along its axes, against a measured 170 at room temperature (quoted by Železný and others).", "A ferroelectric cell's permittivity is that of one frozen domain. So a dopant or strain that makes it more polar can lower it here, and yet raise it at room temperature, by bringing the Curie point nearer. No such permittivity has a check against measurements.", "A finer k-mesh moved a soft mode's force constant by up to 0.1 eV/Å² in rutile, anatase and SrTiO₃, which is about 3% of a permittivity of 100, and 30% of one of 1,000. Equivalent axes can differ by as much. Four cases were repeated whole on finer meshes, which moved their gaps by under 1%.", "In the first 63 repeats in Quantum ESPRESSO, with other potentials, PBEsol's 1/ε differed by a median 3%. Soft crystals differed more: KTaO₃'s permittivity was about 330 here and 2,500 there, and BaO's 109 and 75.", "A doped cell is one arrangement, and not an average over them. So the arrangement, and the cell's shape, can decide the sign of a change, and of a trend with the share.", "The learned potential slightly favours polar forms. Of the first 135 cells that were searched again from another seed, two ended lower, by 1 and 4 meV per formula unit. "], "doubts": ["Some of these results are doubtful; see the notes after them."], "static_permittivity_along_a_b_c": {"r²SCAN+rVV10": [120, 96.4, 144], "PBEsol": [126, 106, 171], "LDA": [109, 84.0, 94.3]}, "mean_static_permittivity": {"r²SCAN+rVV10": 120, "PBEsol": 134, "LDA": 95.8}, "principal_static_permittivities": {"r²SCAN+rVV10": [95.4, 118, 146], "PBEsol": [103, 126, 175], "LDA": [82.8, 95.0, 110]}, "optical_permittivity_along_a_b_c": {"PBEsol on the r²SCAN+rVV10 structure": [5.95, 5.84, 5.9], "PBEsol": [5.93, 5.82, 5.89], "LDA": [5.98, 5.87, 5.91]}, "along c (the most polarisable axis in PBEsol)": {"static_permittivity's_numerical_range": {"r²SCAN+rVV10": [133, 157], "PBEsol": [155, 191], "LDA": [90.1, 99.1]}, "permittivity_between_fields_of_±1_MV_per_cm": {"r²SCAN+rVV10": 103, "PBEsol": 112, "LDA": 83.8}, "polarisation_gained_in_each_field_uC_per_cm2": {"r²SCAN+rVV10": [9.31, 8.81], "PBEsol": [10.31, 9.41], "LDA": [7.38, 7.28]}, "energy_stored_in_each_field_J_per_cm3": {"r²SCAN+rVV10": [4.02, 3.88], "PBEsol": [4.32, 4.03], "LDA": [3.48, 3.42]}}, "soft_mode_along_a_b_c_per_cm": {"r²SCAN+rVV10": [110, 128, 83], "PBEsol": [110, 120, 75], "LDA": [94, 137, 94]}, "its_share_of_the_ions'_permittivity": {"r²SCAN+rVV10": [0.28, 0.33, 0.57], "PBEsol": [0.54, 0.37, 0.61], "LDA": [0.13, 0.36, 0.11]}, "the_cell's_lowest_and_highest_optical_vibration_per_cm": {"PBEsol": [75, 794]}, "gap_eV": {"r²SCAN+rVV10": 2.86, "PBEsol": 2.5, "LDA": 2.48, "HSE06": 4.04, "dielectric-dependent hybrid": 4.04}, "dielectric-dependent_hybrid's_share_of_exact_exchange": 0.17, "space_group": {"r²SCAN+rVV10": "P1, with a polar distortion", "PBEsol": "P1, with a polar distortion", "LDA": "P1, with a polar distortion"}, "a_b_c_A": {"r²SCAN+rVV10": [3.796, 3.805, 3.786], "PBEsol": [3.793, 3.802, 3.78], "LDA": [3.757, 3.766, 3.744]}, "angles_deg": {"r²SCAN+rVV10": [90.0, 90.0, 91.1], "PBEsol": [90.0, 90.0, 91.2], "LDA": [90.0, 90.0, 91.3]}, "volume_per_formula_unit_A3": {"r²SCAN+rVV10": 54.67, "PBEsol": 54.5, "LDA": 52.95}, "mean_polar_shift_of_Ti_along_a_b_c_A": {"r²SCAN+rVV10": [0.016, -0.02, 0.004], "PBEsol": [0.018, -0.024, 0.003], "LDA": [0.008, -0.014, 0.005]}, "polarisation_of_the_ions'_shifts_by_formal_charges_uC_per_cm2": {"r²SCAN+rVV10": 5.8, "PBEsol": 6.4, "LDA": 4.6}, "mean_angle_at_the_anions_that_join_octahedra_deg": {"r²SCAN+rVV10": 153.9, "PBEsol": 153.3, "LDA": 152.7}, "what_explains_them_in_r²SCAN+rVV10": {"by_element": {"Ca": {"mean_bond_A": 2.458, "shortest_bond_A": 2.31, "coordination": 7.6, "largest_shift_A": 0.25, "mean_PBEsol_born_charge_along_a_b_c_e": [2.45, 2.51, 2.43]}, "Y": {"mean_bond_A": 2.386, "shortest_bond_A": 2.292, "coordination": 7.7, "largest_shift_A": 0.36, "mean_PBEsol_born_charge_along_a_b_c_e": [4.1, 3.62, 3.75]}, "Ti": {"mean_bond_A": 1.95, "shortest_bond_A": 1.903, "coordination": 6.0, "largest_shift_A": 0.05, "mean_PBEsol_born_charge_along_a_b_c_e": [6.65, 6.46, 6.65]}, "Al": {"mean_bond_A": 1.923, "shortest_bond_A": 1.911, "coordination": 6.0, "largest_shift_A": 0.03, "mean_PBEsol_born_charge_along_a_b_c_e": [3.83, 3.94, 3.87]}, "O": {"largest_shift_A": 0.54, "mean_PBEsol_born_charge_along_a_b_c_e": [-2.99, -2.93, -2.97]}}, "framework's_bonds": {"ideal": 48, "lost": 0, "new": 0}, "valence_edge": {"over_the_mean_potential_at_the_oxygen_cores_eV": 121.9, "elements'_shares": {"O": 0.94}}, "conduction_edge": {"over_the_mean_potential_at_the_oxygen_cores_eV": 124.76, "elements'_shares": {"Ti": 0.94, "O": 0.05}}}, "changes": {"from": "perovskite CaTiO₃, stress-free", "1000 over the mean static permittivity": {"r²SCAN+rVV10": 6.3, "PBEsol": 7.2, "LDA": 5.2, "methods_agree_on_the_sign": "yes", "note": "In PBEsol this change is only an estimate, since a direction in the cell that it's compared with is too flat to resolve. With a force constant of 0.02 eV/Å² there, 1000 over that cell's permittivity is 0.2, but it could be from 0 to 0.9."}, "the permittivity between fields of ±1 MV/cm along the most polarisable axis": {"r²SCAN+rVV10": -88.0, "PBEsol": -96.0, "LDA": -65.2, "methods_agree_on_the_sign": "yes"}, "the gap, in eV": {"r²SCAN+rVV10": 0.02, "PBEsol": 0.07, "LDA": 0.06, "HSE06": 0.07, "dielectric-dependent hybrid": 0.18, "methods_agree_on_the_sign": "too close to tell"}}, "r²SCAN+rVV10_structure": {"cell_A": [[7.592, -0.07, 0.003], [-0.07, 7.609, -0.003], [0.003, -0.003, 7.572]], "fractional_positions": {"Ca": "0.9883 0.0242 0.0034; 0.9802 0.5220 0.0051; 0.0278 0.4880 0.4955; 0.4710 0.0104 0.0068; 0.5230 0.9788 0.4977; 0.4786 0.5240 0.0067; 0.5153 0.4770 0.4967", "Y": "0.0250 0.9625 0.4949", "Ti": "0.2507 0.2511 0.2502; 0.2535 0.2480 0.7498; 0.2530 0.7463 0.7532; 0.7513 0.2503 0.2490; 0.7552 0.2491 0.7496; 0.7467 0.7484 0.2482; 0.7481 0.7457 0.7515", "Al": "0.2517 0.7485 0.2500", "O": "0.2973 0.2721 0.9989; 0.9983 0.2893 0.2053; 0.2086 0.9976 0.2204; 0.1889 0.2184 0.5001; 0.9981 0.2960 0.7949; 0.2005 0.0002 0.7792; 0.2250 0.7115 0.0017; 0.0023 0.7170 0.2912; 0.2866 0.5008 0.2849; 0.2754 0.7933 0.4976; 0.9994 0.7118 0.7066; 0.2920 0.5001 0.7118; 0.7168 0.1955 0.9999; 0.4988 0.2117 0.2934; 0.7950 0.0022 0.2990; 0.7795 0.3044 0.5000; 0.4969 0.2087 0.7051; 0.7996 0.0032 0.6999; 0.7970 0.7846 0.9994; 0.4995 0.7879 0.2151; 0.7122 0.5002 0.2062; 0.7058 0.7193 0.5007; 0.5014 0.7981 0.7862; 0.7058 0.5021 0.7944"}}, "notes_on_the_results": {"doubts": ["In r²SCAN+rVV10, PBEsol and the LDA the cell is polar, so its permittivity may be a frozen ferroelectric's, and far from that at room temperature."]}, "run_times": ["a search with the learned potential PET-MAD, 3 runs (20 to 40 atoms): 88 to 175 s each on 16 vCPUs (AMD EPYC).", "PBEsol relaxation in VASP, 4 runs (40 atoms): 255 to 382 s each on 32 vCPUs (AMD EPYC, Intel Xeon).", "PBEsol forces on displaced atoms in VASP, 13 runs (40 atoms): 1,171 to 2,140 s each on 32 vCPUs (AMD EPYC, Intel Xeon).", "r²SCAN+rVV10 relaxation in VASP (40 atoms): 720 s on 32 vCPUs (AMD EPYC).", "PBEsol permittivity and Born charges by perturbation theory in VASP, 2 runs (40 atoms): 1,098 to 1,571 s each on 32 vCPUs (AMD EPYC).", "r²SCAN+rVV10 forces on displaced atoms in VASP, 7 runs (40 atoms): 849 to 1,279 s each on 32 vCPUs (AMD EPYC, Intel Xeon).", "r²SCAN+rVV10 relaxation under constant forces in VASP, 4 runs (40 atoms): 906 to 1,953 s each on 32 vCPUs (AMD EPYC, Intel Xeon).", "r²SCAN+rVV10 levels on a fine mesh in VASP (40 atoms): 627 s on 32 vCPUs (AMD EPYC).", "PBEsol relaxation under constant forces in VASP, 2 runs (40 atoms): 390 to 512 s each on 32 vCPUs (Intel Xeon).", "PBEsol levels on a fine mesh in VASP, 2 runs (40 atoms): 536 to 695 s each on 32 vCPUs (AMD EPYC).", "LDA relaxation in VASP (40 atoms): 580 s on 32 vCPUs (AMD EPYC).", "LDA forces on displaced atoms in VASP, 4 runs (40 atoms): 322 to 1,700 s each on 32 vCPUs (AMD EPYC, Intel Xeon).", "LDA permittivity and Born charges by perturbation theory in VASP (40 atoms): 1,438 s on 32 vCPUs (AMD EPYC).", "LDA relaxation under constant forces in VASP, 2 runs (40 atoms): 255 to 518 s each on 32 vCPUs (AMD EPYC, Intel Xeon).", "LDA levels on a fine mesh in VASP (40 atoms): 821 s on 32 vCPUs (AMD EPYC).", "HSE06 single point in VASP, 3 runs (20 to 40 atoms): 238 to 1,060 s each on 32 vCPUs (AMD EPYC).", "dielectric-dependent hybrid single point in VASP (40 atoms): 1,169 s on 32 vCPUs (AMD EPYC).", "PBEsol relaxation in VASP, 4 runs (20 atoms): 72 to 145 s each on 16 vCPUs (AMD EPYC, Intel Xeon).", "PBEsol forces on displaced atoms in VASP, 4 runs (20 atoms): 243 to 636 s each on 16 vCPUs (AMD EPYC, Intel Xeon).", "r²SCAN+rVV10 relaxation in VASP, 2 runs (20 atoms): 420 to 630 s each on 16 vCPUs (AMD EPYC).", "PBEsol permittivity and Born charges by perturbation theory in VASP, 2 runs (20 atoms): 324 to 872 s each on 16 vCPUs (AMD EPYC).", "r²SCAN+rVV10 forces on displaced atoms in VASP, 5 runs (20 atoms): 353 to 1,066 s each on 16 vCPUs (AMD EPYC, Intel Xeon).", "LDA relaxation in VASP, 2 runs (20 atoms): 111 to 141 s each on 16 vCPUs (AMD EPYC).", "LDA forces on displaced atoms in VASP, 3 runs (20 atoms): 150 to 623 s each on 16 vCPUs (AMD EPYC, Intel Xeon).", "PBEsol levels on a fine mesh in VASP, 2 runs (20 atoms): 95 to 107 s each on 16 vCPUs (AMD EPYC, Intel Xeon)."]}